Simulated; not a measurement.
{"formula": "PtGeSb", "space_group": "P2_1/c", "property": "optical response and colour of a metal", "method": {"name": "r²SCAN", "program": "dft", "known_error": "In our tests on 21 metals, its reflectance near 633 nm missed the measured one by 4 percentage points in the median, but by 19 to 28 in copper, TiN and AuAl₂, and in an earlier test by 38 in VN."}, "notes": ["The spectrum is that of independent particles, without local fields or spin–orbit coupling. The free electrons' damping isn't calculated, but taken as 0.1 eV. The transitions between bands are smeared by 0.1 eV, and their lifetimes, which would smooth peaks and dips, are left out.", "A reflectance is a flat surface's at normal incidence, and the colour is that of its mirror reflection in daylight. They and ε are means over polarisations. The film is free-standing and has that mean ε, and the sunlight is AM1.5G. The sphere is far smaller than the wavelength, and a value for a range is a mean over photon energy. The dip is the lowest clear local minimum from 390 to 750 nm, and its place is only rough."], "caution": "The crystal's structure or ground state is in some doubt; see the notes after the results.", "values": {"unscreened_plasma_energy_of_free_electrons_eV": null, "polarisation_of_plasmon_and_onset": "none, as they are those of the mean ε", "lowest_plasmon_eV": null, "interband_onset_eV": 0.31, "reflectance_percent": {"450 nm": 57, "550 nm": 54, "633 nm": 50, "650 nm": 50}, "permittivity_at_633_nm": {"ε1": 21, "ε2": 20}, "dip_in_reflectance": {"wavelength_nm": 660, "reflectance_percent": 50}, "interband_ε2": {"0.5 eV": 3.2, "0.75 eV": 14, "1 eV": 23, "1.25 eV": 22, "1.5 eV": 21, "2 eV": 20, "3 eV": 30, "5 eV": 10}, "colour_CIELAB": {"L*": 78, "a*": -1, "b*": -4, "C*": 4}, "sunlight_absorbed_by_an_opaque_piece_percent": 47, "daylight_through_a_10_nm_film_percent": 15, "width_of_hyperbolic_range_eV": 0.0, "absorption_of_a_small_sphere_in_water_um2_per_um3": {"400 to 700 nm": 6.6, "700 to 1350 nm": 2.6}, "mean_interband_ε2_from_800_to_2500_nm": 18}, "structure": {"cell": {"a": 6.504, "b": 6.457, "c": 6.553, "beta": 116.19}, "sites": [["Pt", "4e", 0.2209, 0.0081, 0.2124], ["Ge", "4e", 0.1541, 0.1395, 0.828], ["Sb", "4e", 0.3387, 0.6245, 0.14]], "relaxed_in": "r²SCAN", "starting_structure": "a calculated one from the Alexandria database"}, "ground_state": {"method": "r²SCAN", "program": "dft", "energy_above_hull_meV_per_atom": 0, "magnetic_order": "none"}, "notes_on_the_results": {"notes": ["In this method it is a semimetal, whose few free carriers depend on how the Fermi level is smeared. Their plasma energy comes out about 0.7 eV (0.8 at 17° from c, 0.7 along b and 0.5 at 43° from a), which is too rough to count as a value, and the plasmon gets none either.", "Up to 8 eV, the mean ε₂ of the transitions between bands has local peaks of 23 at 1.1 eV and 31 at 2.8 eV. It first reaches 1 at 0.31 eV.", "At 633 nm, depending on the polarisation, the reflectance runs from 49 to 52%, a contrast of 4 points by the unrounded values.", "The absorption of a small sphere of it in water has no strong, clear peak between 0.5 and 5 eV, but rises to 53 μm² per μm³ by 5 eV. The sphere's plasmon needs ε₁ near −3.5 and a small ε₂.", "From 2.96 eV to 3.31 eV, ε₁ is negative for one polarisation and positive for another. But to count as hyperbolic it has to be larger in size than ε₂ in both, and no such range is 0.05 eV wide. Within that stretch it comes nearest at 3.06 eV, where ε is −3.5 + 28i along b and 3.3 + 27i at 6° from a.", "The remaining notes are on the crystal's structure and ground state.", "The ground state's bands, in r²SCAN, touch or overlap only slightly, and that functional can close a real gap."]}, "run_times": {"this_property": ["r²SCAN single point with independent-particle optics (12 atoms, 128 k-points, 64-point k-mesh for the optics, 187 bands, k·p interpolation between the k-points): 2.9 min on 4 vCPUs (AMD EPYC)."]}}